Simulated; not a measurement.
{"material": "amorphous Ge₃₆Se₆₄", "family": "selector and phase-change alloys", "design": {"base": "Ge", "second": "Se", "second_percent": 64, "third": null, "third_percent": 0, "fourth": null, "fourth_percent": 0}, "nominal_atomic_percent": {"Ge": 36.0, "Se": 64.0}, "method": "One cell of this glass, which learned potentials quenched from the melt and DFT then relaxed. One cell's values scatter about the glass's. The melts were cooled under a load, which was chosen to bring six trial glasses near their measured densities. So fast a quench leaves more disorder than a real glass has, and the composition may really crystallise or unmix. VASP then calculated the cells in r²SCAN+rVV10 at one k-point, without spin. A cell counts as relaxed if no force is over 0.15 eV/Å. A learned potential proposes how the ions follow a strain or a field, and directions in which it slides are pinned. That can leave one cell's modulus a fifth too high. The moduli are Voigt's averages, an upper bound. Neighbours are counted within 0.4 Å of the sum of their covalent radii but not across four-membered rings, and their means are over the atoms. The mean bond length averages each kind of bond's median. The formation energy is from the elements' crystals and molecules, whose runs had their own cutoff and k-meshes, with no correction. The electrons' responses are plain r²SCAN's. The spectrum is of independent electrons on a finer mesh, with the empty bands raised by HSE06's shift. Tauc's line is fitted where α is 100,000 to 400,000 per cm. The index is at 1550 nm, from that spectrum alone. The index leaves out the defects' absorption, below the Tauc gap or under 0.25 eV in r²SCAN. A nearly gapless cell's index can be a fifth from the others'.", "check_against_measurements": {"summary": "Against measurements on chalcogenide films and glasses, this method's mean error, and its root-mean-square error in a change, were: density 3% low and 4% (32 cases, and 1 with no value); Young's modulus 14% low and 20% (32 cases); index 7% high and 11% (18 cases); dielectric constant κ 4% high and 24% (8 cases, and 2 with no value); Tauc gap 22% low and 29% (27 cases). Over amorphous materials of all sorts, they were 1% high and 2% for 50 bond lengths, and 1% high and 13% for 53 coordination numbers. Between like materials the Tauc gap did no better than predicting no change. There were too few cases to judge dielectric constant κ. No formation energy or thermal conductivity was compared.", "properties": {"density": {"bar": "met", "least_change_taken_as_resolved": "10%"}, "Young's modulus": {"bar": "missed, with an error in a change of 20%, against a bar of 13% and 44% for predicting no change", "least_change_taken_as_resolved": "22%"}, "refractive index": {"bar": "missed, with an error in a change of 11%, against a bar of 3.5% and 22% for predicting no change", "least_change_taken_as_resolved": "13%"}, "mean bond length": {"bar": "missed, with an error in a change of 2.7% among films, against a bar of 2% and 22% for predicting no change", "least_change_taken_as_resolved": "4%"}, "mean coordination number": {"bar": "missed, with an error in a change of 13% (15% among films), against a bar of 10% and 69% for predicting no change", "least_change_taken_as_resolved": "17%"}}, "failed": {"Tauc gap, between like materials": "an error in a change of 29%, against a bar of 9% and 24% for predicting no change"}}, "atoms_in_the_cell": {"Ge": 36, "Se": 64}, "density_g_per_cm3": 4.212, "youngs_modulus_gpa": 16.836, "mean_coordination": 2.72, "mean_bond_length_angstrom": 2.389, "formation_energy_ev_per_atom": -0.201, "static_dielectric_constant": 8.636, "refractive_index": 2.523, "tauc_gap_ev": 1.372, "bulk_modulus_gpa": 12.291, "shear_modulus_gpa": 6.62, "electronic_dielectric_constant": 6.151, "hse06_gap_between_levels_at_gamma_ev": 1.717, "failures": [], "structure_from_the_learned_potential": {"cubic_cell_side_angstrom": 14.352, "positions_angstrom": {"Ge": [[11.614, 1.606, 14.118], [4.985, 0.506, 2.684], [9.297, 10.991, 11.022], [6.628, 8.565, 5.038], [2.82, 8.241, 13.028], [0.517, 3.336, 5.626], [1.97, 2.081, 8.735], [3.341, 5.74, 0.435], [8.718, 14.265, 7.828], [3.929, 11.41, 11.848], [12.683, 4.88, 8.732], [5.105, 3.938, 8.65], [13.969, 11.699, 4.443], [11.98, 5.606, 2.73], [11.895, 9.846, 12.471], [9.742, 4.369, 1.034], [3.177, 11.416, 3.499], [1.53, 0.591, 3.223], [2.355, 9.02, 9.44], [6.388, 11.432, 2.368], [10.986, 11.833, 6.451], [14.067, 13.45, 13.021], [7.524, 11.094, 7.446], [10.782, 12.868, 13.972], [4.196, 12.667, 5.534], [13.386, 7.556, 10.14], [1.647, 9.026, 5.84], [5.068, 3.968, 12.499], [12.098, 1.92, 7.455], [0.016, 3.049, 1.807], [2.102, 14.199, 10.733], [6.113, 3.767, 1.724], [12.491, 8.58, 5.074], [7.285, 6.095, 6.751], [6.721, 12.887, 13.354], [8.04, 2.651, 6.969]], "Se": [[5.689, 2.798, 6.679], [10.888, 7.029, 4.33], [6.277, 5.993, 8.915], [2.782, 4.331, 12.991], [9.086, 4.639, 6.34], [11.552, 0.077, 1.498], [1.567, 7.274, 0.459], [13.032, 9.925, 3.208], [2.794, 4.22, 8.077], [5.064, 7.383, 13.994], [8.858, 0.863, 5.66], [0.991, 11.289, 6.342], [3.314, 0.799, 4.735], [8.285, 9.712, 9.239], [12.288, 13.247, 5.007], [8.538, 13.125, 11.633], [2.082, 10.434, 13.008], [3.69, 10.989, 9.507], [2.674, 9.084, 3.709], [9.566, 9.461, 12.851], [10.847, 3.528, 2.986], [3.088, 7.993, 7.423], [7.709, 5.498, 1.549], [6.685, 2.203, 3.344], [7.171, 9.21, 2.848], [8.52, 8.085, 6.403], [13.759, 1.68, 3.771], [9.554, 2.752, 13.68], [13.126, 7.82, 12.485], [11.852, 9.735, 7.07], [12.939, 11.315, 14.063], [11.651, 11.045, 10.462], [11.992, 2.91, 9.711], [4.065, 4.846, 2.451], [5.962, 10.596, 12.629], [6.241, 13.131, 4.128], [5.621, 6.408, 5.089], [6.693, 13.134, 8.25], [13.315, 3.267, 14.076], [0.333, 5.629, 9.762], [6.114, 6.173, 12.29], [11.149, 6.24, 0.602], [2.018, 1.826, 1.283], [8.583, 1.853, 9.133], [3.3, 0.127, 8.678], [0.287, 1.324, 7.177], [1.279, 2.078, 10.987], [12.626, 4.292, 6.354], [0.029, 5.227, 2.855], [5.539, 10.174, 6.443], [11.396, 6.871, 9.005], [4.237, 11.329, 1.362], [8.878, 11.494, 5.482], [8.104, 12.105, 0.945], [5.417, 2.617, 10.614], [0.279, 12.74, 10.701], [10.743, 13.178, 8.41], [1.008, 12.596, 2.629], [5.94, 2.461, 14.098], [0.058, 9.558, 9.345], [11.885, 0.173, 12.225], [3.705, 13.713, 12.408], [14.334, 7.346, 5.86], [2.903, 7.225, 10.907]]}}, "structure_relaxed_by_dft": {"cubic_cell_side_angstrom": 14.46, "positions_angstrom": {"Ge": [[11.57, 1.735, 14.252], [5.112, 0.346, 2.575], [9.497, 11.156, 11.017], [6.785, 8.549, 5.066], [2.888, 8.345, 13.106], [0.184, 3.464, 5.645], [1.881, 2.09, 8.759], [3.35, 5.725, 0.373], [8.872, 14.273, 7.767], [4.002, 11.506, 11.873], [12.767, 5.129, 9.042], [5.064, 3.936, 8.679], [14.236, 11.615, 4.319], [11.932, 5.688, 2.633], [12.095, 10.127, 12.583], [9.643, 4.564, 0.865], [3.277, 11.398, 3.547], [1.239, 0.413, 4.002], [2.409, 9.157, 9.485], [6.524, 11.358, 2.324], [11.205, 11.836, 6.337], [14.135, 13.765, 13.257], [7.725, 11.089, 7.405], [10.831, 13.061, 14.094], [4.363, 12.735, 5.51], [13.61, 7.787, 10.37], [1.716, 9.02, 5.89], [5.055, 3.968, 12.493], [12.016, 2.26, 7.685], [14.132, 2.995, 2.246], [2.178, 14.304, 10.839], [6.119, 3.705, 1.589], [12.663, 8.537, 5.083], [7.285, 6.074, 6.805], [6.814, 12.839, 13.399], [8.073, 2.593, 7.042]], "Se": [[5.72, 2.73, 6.771], [10.976, 7.065, 4.338], [6.219, 5.998, 8.948], [2.785, 4.365, 12.998], [9.102, 4.614, 6.492], [11.355, 0.199, 1.526], [1.605, 7.311, 0.393], [13.274, 9.789, 3.189], [2.772, 4.2, 8.063], [5.089, 7.357, 14.045], [8.873, 0.864, 5.633], [1.033, 11.273, 6.326], [3.669, 0.577, 4.663], [8.61, 9.802, 9.22], [12.556, 13.19, 4.897], [8.573, 13.224, 11.643], [2.141, 10.554, 13.05], [3.732, 11.134, 9.525], [2.829, 9.034, 3.806], [9.779, 9.59, 12.824], [10.613, 3.699, 2.847], [3.181, 8.085, 7.506], [7.546, 5.575, 1.363], [6.821, 2.139, 3.155], [7.433, 9.209, 2.905], [8.622, 8.002, 6.5], [13.038, 2.153, 4.194], [9.601, 2.944, 13.598], [13.446, 8.175, 12.704], [12.0, 9.737, 7.044], [13.049, 11.596, 14.252], [11.88, 11.347, 10.572], [12.004, 3.157, 9.989], [4.071, 4.757, 2.361], [6.013, 10.592, 12.591], [6.431, 13.084, 4.027], [5.696, 6.416, 5.081], [6.861, 13.126, 8.207], [13.361, 3.246, 0.004], [0.388, 5.82, 9.953], [6.121, 6.157, 12.297], [11.108, 6.414, 0.51], [1.71, 1.868, 2.072], [8.7, 1.709, 9.162], [3.141, 0.081, 8.648], [0.055, 1.486, 7.317], [1.356, 2.083, 11.074], [12.574, 4.605, 6.692], [14.293, 5.342, 2.861], [5.729, 10.17, 6.443], [11.524, 7.133, 9.426], [4.36, 11.159, 1.396], [9.057, 11.534, 5.429], [8.224, 11.898, 0.812], [5.425, 2.605, 10.614], [0.328, 12.864, 11.015], [10.939, 13.225, 8.283], [1.207, 12.533, 2.633], [5.922, 2.432, 14.055], [0.127, 9.725, 9.392], [11.914, 0.266, 12.371], [3.935, 13.834, 12.396], [0.038, 7.35, 6.0], [3.017, 7.392, 10.955]]}}, "run_times": ["melt and quench on a learned NEP in LAMMPS, and an anneal on PET-MAD-S 1.6, 6 runs (100 atoms): 1,339 to 1,362 s each on 4 vCPUs (AMD EPYC).", "r²SCAN+rVV10 relaxation in VASP, 6 runs (100 atoms): 632 to 1,674 s each on 16 vCPUs (AMD EPYC, Intel Xeon).", "r²SCAN response to a field in VASP, 4 runs (100 atoms): 1,299 to 1,549 s each on 16 vCPUs (AMD EPYC).", "r²SCAN+rVV10 force constants in VASP, 4 runs (100 atoms): 442 to 627 s each on 16 vCPUs (AMD EPYC, Intel Xeon).", "r²SCAN+rVV10 elastic constants in VASP, 6 runs (100 atoms): 721 to 1,380 s each on 16 vCPUs (AMD EPYC, Intel Xeon).", "HSE06 levels in VASP, 4 runs (100 atoms): 138 to 206 s each on 16 vCPUs (AMD EPYC).", "r²SCAN optical spectrum in VASP, 4 runs (100 atoms): 346 to 585 s each on 16 vCPUs (AMD EPYC, Intel Xeon)."]}